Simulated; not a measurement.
{"formula": "UPu2F8", "space_group": "C2/m", "property": "plasma frequency and Fermi velocity", "method": {"name": "r²SCAN+U (U = 1 eV on uranium and 1 eV on Pu)", "program": "The DFT code and BoltzTraP2 26.3.1", "known_error": "In our tests on 28 metals, its plasma frequencies missed the measured ones by 13% in the median and were mostly too high, most of all in the magnets Fe and FeSn, at 1.7 and 2.6 times the measured."}, "notes": ["BoltzTraP2 interpolated the bands from 845 irreducible k-points. The sums over the Fermi surface are at 300 K, without spin–orbit coupling. The plasma frequency is Drude's, unscreened. All electrons are taken to have one mean free path λ, which isn't calculated. Correlations that make electrons heavier are left out.", "In reality an actinide's 5f bands are much changed by spin–orbit coupling and by correlation, which are left out, so these figures are only a rough guide wherever those bands reach the Fermi level.", "These figures depend on the U, and this method can leave a real Mott insulator metallic.", "These are the figures of the magnetic order that is given, and can change much with that order.", "The remaining notes are on the crystal's structure and ground state.", "The ground state's moments on uranium and plutonium are the spins alone, without the orbital moments that spin–orbit coupling brings. The real moments on uranium and plutonium, and their order, may be quite different, and in many such metals they vanish.", "r²SCAN+U can choose the wrong magnetic order, or give one to a crystal that really has none."], "caution": "The crystal's structure or ground state is in some doubt; see the notes after the results.", "values": {"plasma_frequency_eV": 0.36, "rms_fermi_velocity_1e5_m_per_s": 0.28, "resistivity_times_mean_free_path_1e-16_ohm_m2": 111, "lowest_plasma_frequency_eV": 0.21, "highest_plasma_frequency_eV": 0.5, "resistivity_times_mean_free_path_along_best_axis_1e-16_ohm_m2": 59.7, "resistivity_times_mean_free_path_along_worst_axis_1e-16_ohm_m2": 321, "spin_polarisation_of_current_percent": 100}, "structure": {"cell": {"a": 13.591, "b": 4.146, "c": 7.258, "beta": 100.45}, "sites": [["U", "2a", 0, 0, 0], ["Pu", "4i", 0.2399, 0, 0.74], ["F", "4i", 0.0677, 0, 0.7319], ["F", "4i", 0.1938, 0, 0.0674], ["F", "4i", 0.2925, 0, 0.4326], ["F", "4i", 0.4219, 0, 0.8615]], "relaxed_in": "r²SCAN+U (U = 1 eV on uranium and 1 eV on Pu)", "starting_structure": "a calculated one from the Alexandria database"}, "ground_state": {"method": "r²SCAN+U", "program": "dft", "energy_above_hull_meV_per_atom": 141, "magnetic_order": "ferromagnetic", "kind_of_order_is_decided_in_this_method": false}, "notes_on_the_results": {"notes": ["The plasma frequency is 0.50 eV along b, 0.33 at 3° from [10−1] and 0.21 at 23° from the normal to the ab plane, with a root mean square of 0.36.", "The resistivity times λ is 59.7 × 10⁻¹⁶ Ω m² along b, 138 at 5° from [10−1] and 321 at 21° from the normal to the ab plane, with a harmonic mean of 111.", "The mean plasma frequency is 0.36 eV for the majority spin and 0.00 eV for the minority spin, which add in squares. In these sums the two spins have 1.18 and 0.00 states per eV and atom. With one relaxation time, the current's spin polarisation is 100%, in favour of the majority spin.", "The remaining notes are on the crystal's structure and ground state.", "The lowest calculated mixture of competing phases rests on the fitted energy of U, with which that metal's compounds can be off by 1 eV for each of its atoms. Alloys and other metal-rich compounds of U are left out in r²SCAN+U, and one of them might lower the mixture.", "The magnetic order is undecided, since the lowest states are too close to rank with confidence.", "The ground state's Fermi level lies about 0.1 eV above a gap of about 0.8 eV, with 1 electron between them for every 11 atoms.", "The crystal comes out as a metal with its U, which suits insulators: a U favours moments, and an order of charges or orbitals that would open a gap can be missed."]}, "run_times": {"this_property": ["r²SCAN+U single point with band energies, 5 runs (11 atoms, 576 k-points, spin-polarised): from 81 s (bands at 121 k-points) to 4.7 min (bands at 320 k-points) on 16 vCPUs, summing to 14 min.", "BoltzTraP2, band interpolation and Boltzmann transport, 3 runs (11 atoms, 3 bands): from 2 s (121 irreducible k-points) to 5 s (845 irreducible k-points) on 4 vCPUs (AMD EPYC), summing to 9 s.", "Together these used 3.9 vCPU-hours."]}}